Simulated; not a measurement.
{"formula": "AgTeSe3", "space_group": "C2/m", "property": "band gap", "method": {"name": "HSE06, without phonons or spin–orbit coupling, but for the values that name the coupling", "program": "dft", "known_error": "In our tests on 80 compounds of Cu or Ag, HSE06 missed the measured gap by 0.35 eV on average, and was usually too narrow."}, "notes": ["HSE06's band edges were sought on its k-mesh, at points where the ground state's bands lie at or near their edges, and where its own levels pointed to a narrower gap. So a place that symmetry doesn't fix is usually taken from those bands, and is only rough.", "The change that spin–orbit coupling makes to the gap is from HSE06 made self-consistent with it.", "Coordinates of k are in the reciprocal axes of the conventional cell.", "The remaining notes are on the crystal's structure and ground state.", "r²SCAN+rVV10 puts Cu's and Ag's filled d levels too high, so such a compound's gap is typically 0.6 to 1.1 eV too narrow, and can close."], "caution": "Some of these results are doubtful; see the notes after them.", "structure": {"cell": {"a": 15.283, "b": 3.945, "c": 9.763, "beta": 120.17}, "sites": [["Ag", "4i", 0.1723, 0, 0.0653], ["Te", "4i", 0.134, 0, 0.5101], ["Se", "4i", 0.3438, 0, 0.687], ["Se", "4i", 0.3596, 0, 0.2853], ["Se", "4i", 0.4618, 0, 0.0834]], "relaxed_in": "r²SCAN+rVV10", "starting_structure": "a calculated one from the Alexandria database"}, "values": {"band_gap_eV": 0.14, "gap_type": "indirect", "valence_top_at": "Γ", "conduction_bottom_at": "near k = (0.43, 0, 0.18)", "least_direct_gap_eV": 0.25, "least_direct_gap_at": "near k = (0.4, 0, 0.17)", "band_gap_with_spin_orbit_eV": 0.14, "least_direct_gap_with_spin_orbit_eV": 0.26}, "ground_state": {"method": "r²SCAN+rVV10", "program": "dft", "energy_above_hull_meV_per_atom": 76, "band_gap_eV": 0.0, "band_gap_with_spin_orbit_eV": 0.0, "magnetic_order": "none"}, "notes_on_the_results": {"notes": ["At their nearest, the two edges' k-points lie 0.29 Å⁻¹ apart.", "In so narrow a gap the coupling may have inverted the bands, which this calculation doesn't check.", "The remaining notes are on the crystal's structure and ground state.", "The crystal's relaxation began in space group P-1 with 10 atoms in the primitive cell, and ended within 0.03 Å of the higher symmetry of space group C2/m."]}, "run_times": {"this_property": ["HSE06 single point with band energies, 11 runs (10 atoms): from 29 s (20 k-points, bands at 8 k-points) to 85 s (72 k-points, bands at 15 k-points) on 16 vCPUs (AMD EPYC), summing to 10 min.", "HSE06 single point, 3 runs (10 atoms): from 58 s (20 k-points) to 4.2 min (72 k-points) on 16 vCPUs (AMD EPYC), summing to 6.4 min.", "HSE06+SOC single point with band energies, 3 runs (10 atoms, 36 k-points): from 2.3 min (bands at 3 k-points) to 3.0 min (bands at 15 k-points) on 32 vCPUs (AMD EPYC), summing to 8.4 min.", "Together these used 8.8 vCPU-hours."]}}